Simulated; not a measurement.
{"formula": "V4Ir2CN", "space_group": "P-3m1", "property": "plasma frequency and Fermi velocity", "method": {"name": "r²SCAN", "program": "The DFT code and BoltzTraP2 26.3.1", "known_error": "In our tests on 28 metals, its plasma frequencies missed the measured ones by 13% in the median and were mostly too high, most of all in the magnets Fe and FeSn, at 1.7 and 2.6 times the measured."}, "notes": ["BoltzTraP2 interpolated the bands from 1661 irreducible k-points. The sums over the Fermi surface are at 300 K, without spin–orbit coupling. The plasma frequency is Drude's, unscreened. All electrons are taken to have one mean free path λ, which isn't calculated. Correlations that make electrons heavier are left out."], "values": {"plasma_frequency_eV": 4.79, "rms_fermi_velocity_1e5_m_per_s": 4.37, "resistivity_times_mean_free_path_1e-16_ohm_m2": 9.95, "lowest_plasma_frequency_eV": 3.47, "highest_plasma_frequency_eV": 5.33, "resistivity_times_mean_free_path_along_best_axis_1e-16_ohm_m2": 8.16, "resistivity_times_mean_free_path_along_worst_axis_1e-16_ohm_m2": 17.7}, "structure": {"cell": {"a": 2.839, "c": 12.948}, "sites": [["V", "2d", "1/3", "2/3", 0.0877], ["V", "2d", "1/3", "2/3", 0.415], ["Ir", "2d", "1/3", "2/3", 0.7484], ["C", "1a", 0, 0, 0], ["N", "1b", 0, 0, 0.5]], "relaxed_in": "r²SCAN", "starting_structure": "a calculated one, made by putting other elements into a structure from the Materials Project or the Crystallography Open Database and relaxing it with the learned potential PET-OMat"}, "ground_state": {"method": "r²SCAN", "program": "dft", "energy_above_hull_meV_per_atom": 25, "magnetic_order": "none"}, "notes_on_the_results": {"notes": ["The plasma frequency is 5.33 eV in the ab plane and 3.47 along c, with a root mean square of 4.79. On their own k-mesh, these sums have 0.52 states per eV and atom at the Fermi level.", "The resistivity times λ is 8.16 × 10⁻¹⁶ Ω m² in the ab plane and 17.7 along c, with a harmonic mean of 9.95."]}, "run_times": {"this_property": ["r²SCAN single point with band energies, 2 runs (8 atoms, 576 k-points): 14 s (bands at 101 k-points) and 20 s (bands at 231 k-points) on 4 vCPUs (AMD EPYC).", "r²SCAN single point with band energies, 5 runs (8 atoms, 576 k-points): from 10 s (bands at 320 k-points) to 16 s (bands at 1,661 k-points) on 16 vCPUs (AMD EPYC), summing to 62 s.", "BoltzTraP2, band interpolation and Boltzmann transport, 4 runs (8 atoms): from 7 s (8 bands, 101 irreducible k-points) to 22 s (9 bands, 1,661 irreducible k-points) on 4 vCPUs (AMD EPYC), summing to 46 s.", "Together these used 22 vCPU-minutes."]}}